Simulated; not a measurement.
{"formula": "Gd4GaSbS9", "space_group": "Aea2", "property": "the gap in a hybrid made for molecules, with unscreened exchange at long range", "method": {"name": "a long-range corrected hybrid, starting from the crystal as relaxed in r²SCAN", "program": "dft", "settings": {"hybrid": "CAM-B3LYP"}, "run_in": "CAM-B3LYP", "as_run": ["The DFT code calculated the crystal as relaxed in r²SCAN, with no atom moved and in its magnetic order, in CAM-B3LYP, which has 19% exact exchange at short range and 65% at long range, with parameters fitted to molecules."], "in_general": "CAM-B3LYP (Yanai et al., 2004) and LC-ωPBE (Vydrov and Scuseria, 2006) lack a crystal's screening. Spin–orbit coupling and zero-point motion are left out. Allowing for those, in our tests CAM-B3LYP's gaps were 1 to 3 eV too wide in semiconductors and main-group oxides, and LC-ωPBE's 4 to 5, reaching 5 and 7 with partly filled d shells. CAM-B3LYP was within about 1 eV in alkali halides and alkaline-earth fluorides. The DFT code gives the levels and the moments. Our own scripts find the band edges, taking levels between the k-mesh's points from a like hybrid of shorter range."}, "notes": ["The DFT code calculated the crystal as relaxed in r²SCAN, with no atom moved and in its magnetic order, in CAM-B3LYP, which has 19% exact exchange at short range and 65% at long range, with parameters fitted to molecules."], "structure": {"cell": {"a": 13.603, "b": 13.979, "c": 14.227}, "sites": [["Gd", "8b", 0.0995, 0.1719, 0], ["Gd", "8b", 0.1041, 0.1102, 0.4509], ["Gd", "8b", 0.185, 0.1661, 0.718], ["Gd", "8b", 0.1878, 0.3906, 0.4909], ["Ga", "8b", 0.0909, 0.3951, 0.227], ["Sb", "8b", 0.1141, 0.4213, 0.7633], ["S", "4a", 0, 0, 0.0069], ["S", "4a", 0, 0, 0.6359], ["S", "8b", 0.011, 0.1925, 0.8198], ["S", "8b", 0.0697, 0.2536, 0.5747], ["S", "8b", 0.0812, 0.0936, 0.2543], ["S", "8b", 0.0997, 0.4097, 0.935], ["S", "8b", 0.1882, 0.3019, 0.1324], ["S", "8b", 0.1977, 0.4865, 0.3143], ["S", "8b", 0.2451, 0.2326, 0.3861], ["S", "8b", 0.247, 0.0581, 0.0702]], "relaxed_in": "r²SCAN", "starting_structure": "a measured one from the Crystallography Open Database"}, "values": {"band_gap_by_CAM-B3LYP_in_eV": 5.9}, "notes_on_the_results": {"notes": ["Band gap (CAM-B3LYP): 5.90 eV, indirect, from a point near k = (0.36, 0.02, 0) to the zone-boundary point k = (0, 0, 1). The least direct gap is 5.97 eV, at a point near k = (0.36, 0.02, 0). r²SCAN's own gap is 2.48 eV, and its least direct gap is 2.54 eV. Here k is in the reciprocal axes of the conventional cell.", "Moments in CAM-B3LYP: Gd1 6.98 (6.97 before), Gd2 6.97 (6.96 before), Gd3 6.98 (6.97 before), Gd4 6.97 (6.97 before) μB, with a net moment of 0.00 μB per formula unit."]}, "run_times": {"this_calculation": ["CAM-B3LYP single point (60 atoms, 4 k-points, spin-polarised): 29 min on 32 vCPUs (AMD EPYC).", "The DFT code, double-range-separated hybrid single point with band energies (60 atoms, 4 k-points, bands at 2 k-points, spin-polarised): 27 min on 32 vCPUs (AMD EPYC).", "Together these used 30 vCPU-hours."]}}